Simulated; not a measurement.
{"formula": "Ag3Cu3P2S8", "space_group": "P1", "property": "point defect", "of": {"defect": "Mg on Cu's site", "site": ["Cu", "1a", 0.494, 0.8416, 0.2468]}, "method": {"name": "HSE06 supercell at one k-point, with the atoms held where r²SCAN left them after a search in PBEsol, and corrected for its size", "program": "VASP 6.6.1, with our DFT code for the band gap and the permittivities, and pydefect 0.10.1 for the correction", "known_error": "Twenty donors' levels were 0.13 eV from measured ones on average, but the eight deeper than 0.1 eV were 0.3 off and the worst 1.2."}, "notes": ["This Mg has its usual valence at a charge of +1, so at −1 the last electrons may be trapped on the host's atoms beside it, or lie in its own 3s shell. Only the nearest neighbours are listed, so longer bonds may be left out.", "The remaining notes are on the crystal's structure and ground state.", "r²SCAN puts Cu's and Ag's filled d levels too high, so such a compound's gap is typically 0.6 to 1.1 eV too narrow, and can close."], "structure": {"cell": {"a": 6.261, "b": 6.365, "c": 7.705, "alpha": 89.59, "beta": 89.63, "gamma": 89.48}, "sites": [["Ag", "1a", 0, 0, 0], ["Ag", "1a", 0.0079, 0.474, 0.7398], ["Ag", "1a", 0.4834, 0.2983, 0.4914], ["Cu", "1a", 0.0023, 0.4863, 0.2464], ["Cu", "1a", 0.4877, 0.8577, 0.7512], ["Cu", "1a", 0.494, 0.8416, 0.2468], ["P", "1a", 0.4944, 0.3482, 0.0019], ["P", "1a", 0.9805, 0.974, 0.4919], ["S", "1a", 0.313, 0.9351, 0.4967], ["S", "1a", 0.3624, 0.5026, 0.2161], ["S", "1a", 0.4001, 0.0326, 1.0012], ["S", "1a", 0.4005, 0.5022, 0.7772], ["S", "1a", 0.821, 0.363, 0.0141], ["S", "1a", 0.8521, 0.8471, 0.7159], ["S", "1a", 0.859, 0.8161, 0.278], ["S", "1a", 0.8894, 0.2846, 0.4752]], "relaxed_in": "r²SCAN", "starting_structure": "a calculated one from the Materials Project"}, "values": {"host_band_gap_eV": 2.33, "stable_charges": [1, -1], "further_charges_may_be_stable": true, "transition_levels": [{"charges": "+1/-1", "above_valence_band_eV": 2.17, "below_conduction_band_eV": 0.16}]}, "ground_state": {"method": "r²SCAN", "program": "our DFT code", "energy_above_hull_meV_per_atom": 6, "magnetic_order": "none"}, "notes_on_the_results": {"notes": ["Charges from +1 to −3 were calculated, in a supercell of 64 atoms whose images lie 11.8 Å apart. There, at one mean-value k-point, away from Γ, VASP relaxed 21 defect structures with PBEsol, and then, with r²SCAN, the best at each charge that the defect held. A relaxation stops, often at its first step in the second functional, once it is predicted to gain under 4 meV more in the first or 8 meV in the second, and that gain is counted. One that runs out of steps may have up to 50 meV left. The size correction (after Kumagai and Oba) uses a static permittivity of 9.3 to 9.9 by axis. Of three sites it is on the one that is lowest at a charge of +1, by 0.01 and 0.12 eV in PBEsol. Its other charges were started only there, and on another site its levels may differ.", "VASP then ran HSE06 on five of the defect's structures and on the perfect cell, with the atoms held. Those are the states that were stable in r²SCAN or might become so, and the hybrid hasn't tested any other charge. The valence-band top is the perfect cell's highest level, moved by r²SCAN's step from its k-point to the true top, and the gap of 2.3 eV is HSE06's by our DFT code.", "As the Fermi level rises through the gap, the defect's charge goes from +1 to −1. (+1/−1) lies 2.17 eV above the valence-band top and 0.16 eV below the conduction-band bottom. It takes more than one electron at once, but there the charge 0 lies 0.10 eV higher, so near that a negative U isn't shown.", "Counting from the valence-band top, the study from r²SCAN's energies, in the same gap, has (+1/−1) at 2.04 eV; (−1/−2) at 2.25 eV. Not all of that study's levels are settled.", "At a charge of +1, it has 4 S at 2.42 to 2.45 Å, where Cu had 4 S at 2.30 to 2.33 Å. At a charge of −1, it has 4 S at 2.37 to 2.52 Å, where Cu had 4 S at 2.30 to 2.33 Å."]}, "run_times": {"this_property": ["Our DFT code, r²SCAN single point (16 atoms, 36 k-points): 21 s on 4 vCPUs (AMD EPYC).", "Our DFT code, HSE06 single point with band energies (16 atoms, 54 k-points, bands at 4 k-points): 3.0 min on 32 vCPUs (AMD EPYC).", "Our DFT code, r²SCAN single point with band energies (16 atoms, 64 k-points, bands at 4 k-points): 13 s on 16 vCPUs (AMD EPYC).", "Our DFT code, r²SCAN DFPT Γ-point phonons, permittivity and Born charges with their ground state (16 atoms, 54 k-points, further k-points of its own for the field's response): 3.4 min on 16 vCPUs (AMD EPYC).", "pydefect, finite-size charge corrections, 31 runs: 2 to 3 s each on 4 vCPUs, summing to 71 s.", "Its runs, timed or not, include those on the perfect crystal, and the semilocal search for the defect's structures."]}}